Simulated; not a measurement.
{"series": "Core levels after adsorption of oxidants on hydroxylated monoclinic HfO₂(001), with 7.6 bridging OH per nm²", "what_changes": "the oxidant", "about": "These values are gathered from the members' own records, and the series may have further members that aren't given here. A pair of members is compared in the methods that have both. The methods disagree on it if two put it in opposite orders, each by more than any stated margin, and it's otherwise too close to tell if one is within that margin. Signs are counted likewise. A percentage is null where the mean size is within the margin. Agreement between methods doesn't show that they're right.", "quantities": [{"quantity": "O 1s binding energy from the clean face's vacuum level, in eV", "methods_and_checks": ["Plane-wave PAW DFT in VASP 6.6.1, as the difference of total energies with and without a core hole, corrected on a surface for the hole's periodic images. Each functional takes the same structure, which r²SCAN+rVV10 in our DFT code relaxed, mostly from a learned potential's proposal. Each element's binding energies are tied to one measured line, so the functionals' agreement on their size shows little, and it's their changes between members that test them. The runs have a frozen core, and on our test molecules r²SCAN's 2p shifts of Al, Si, P and S were on average 6 to 7% larger than all-electron PySCF's, by up to 0.6 eV, and some metals' were off by as large a share or more. A small shift whose initial- and final-state parts nearly cancel can be off by a larger one. A member with unlike atoms of an element gives the sort that its note names. Unless the quantity names an element, that atom can be of another element from one member to the next, as the one that binds comes first. Outside metals each face has its own zero, its vacuum level, so a change of binding energy between faces includes that of their potentials, and spectra wouldn't show it as it stands. Members can differ in their site and coverage, and their own records have the known errors."], "members": [{"member": "H2O", "note": "1s of O in H2O, bonded to 2 H, and to Hf of the surface; its sort is unchecked against measurements", "r²SCAN": 538.94, "HSE06": 538.97, "PBEsol": 538.79}, {"member": "H2O2", "note": "1s of O in H2O2, bonded to H and O, and to Hf of the surface; its own record has a doubt; its sort is unchecked against measurements. Its energy was slow to settle, probably as electrons drifted into a level that the hole pulls down, so every functional's value may include some or all of that transfer.", "HSE06": 540.1, "PBEsol": 539.91}, {"member": "N2O", "note": "1s of O in N2O, bonded to N, and to Hf of the surface; its own record has a doubt; its sort is unchecked against measurements. Its energy was slow to settle, probably as electrons drifted into a level that the hole pulls down, so every functional's value may include some or all of that transfer.", "HSE06": 540.93, "PBEsol": 540.87}, {"member": "CO2", "note": "1s of O in CO2, bonded to C, and to 2 Hf of the surface; its sort is unchecked against measurements", "r²SCAN": 536.8, "HSE06": 536.86, "PBEsol": 536.86}]}, {"quantity": "shift of the named atom's line from the free molecule's, in eV", "methods_and_checks": ["Plane-wave PAW DFT in VASP 6.6.1, as the difference of total energies with and without a core hole, corrected on a surface for the hole's periodic images. Each functional takes the same structure, which r²SCAN+rVV10 in our DFT code relaxed, mostly from a learned potential's proposal. Each element's binding energies are tied to one measured line, so the functionals' agreement on their size shows little, and it's their changes between members that test them. The runs have a frozen core, and on our test molecules r²SCAN's 2p shifts of Al, Si, P and S were on average 6 to 7% larger than all-electron PySCF's, by up to 0.6 eV, and some metals' were off by as large a share or more. A small shift whose initial- and final-state parts nearly cancel can be off by a larger one. A member with unlike atoms of an element gives the sort that its note names. Unless the quantity names an element, that atom can be of another element from one member to the next, as the one that binds comes first. Outside metals each face has its own zero, its vacuum level, so a change of binding energy between faces includes that of their potentials, and spectra wouldn't show it as it stands. Members can differ in their site and coverage, and their own records have the known errors."], "members": [{"member": "H2O", "note": "1s of O in H2O, bonded to 2 H, and to Hf of the surface; counted from free H2O's O bonded to 2 H; its sort is unchecked against measurements", "r²SCAN": -0.96, "PBEsol": -1.11}, {"member": "H2O2", "note": "1s of O in H2O2, bonded to H and O, and to Hf of the surface; counted from free H2O2's O bonded to H and O; its own record has a doubt; its sort is unchecked against measurements. Its energy was slow to settle, probably as electrons drifted into a level that the hole pulls down, so every functional's value may include some or all of that transfer.", "HSE06": -0.79, "PBEsol": -1.06}, {"member": "N2O", "note": "1s of O in N2O, bonded to N, and to Hf of the surface; counted from free N2O's O bonded to N; its own record has a doubt; its sort is unchecked against measurements. Its energy was slow to settle, probably as electrons drifted into a level that the hole pulls down, so every functional's value may include some or all of that transfer.", "HSE06": -0.76, "PBEsol": -0.95}, {"member": "CO2", "note": "1s of O in CO2, bonded to C, and to 2 Hf of the surface; counted from free CO2's O bonded to C; its sort is unchecked against measurements", "r²SCAN": -4.64, "HSE06": -4.56, "PBEsol": -4.56}]}, {"quantity": "shift from the substrate's own line, of a surface atom that the species has changed, in eV", "methods_and_checks": ["Plane-wave PAW DFT in VASP 6.6.1, as the difference of total energies with and without a core hole, corrected on a surface for the hole's periodic images. Each functional takes the same structure, which r²SCAN+rVV10 in our DFT code relaxed, mostly from a learned potential's proposal. Each element's binding energies are tied to one measured line, so the functionals' agreement on their size shows little, and it's their changes between members that test them. The runs have a frozen core, and on our test molecules r²SCAN's 2p shifts of Al, Si, P and S were on average 6 to 7% larger than all-electron PySCF's, by up to 0.6 eV, and some metals' were off by as large a share or more. A small shift whose initial- and final-state parts nearly cancel can be off by a larger one. A member with unlike atoms of an element gives the sort that its note names. Unless the quantity names an element, that atom can be of another element from one member to the next, as the one that binds comes first. Outside metals each face has its own zero, its vacuum level, so a change of binding energy between faces includes that of their potentials, and spectra wouldn't show it as it stands. Members can differ in their site and coverage, and their own records have the known errors."], "members": [{"member": "H2O", "note": "4f7/2 of surface Hf bonded to 6 O, and to O of the species; its sort is unchecked against measurements", "r²SCAN": 0.11, "HSE06": 0.11, "PBEsol": 0.1}, {"member": "H2O2", "note": "4f7/2 of surface Hf bonded to 6 O, and to O of the species; its sort is unchecked against measurements", "r²SCAN": 0.0, "HSE06": 0.01, "PBEsol": 0.01}, {"member": "N2O", "note": "4f7/2 of surface Hf bonded to 6 O, and to O of the species; its sort is unchecked against measurements", "r²SCAN": 0.07, "HSE06": 0.08, "PBEsol": 0.09}, {"member": "CO2", "note": "4f7/2 of surface Hf bonded to 6 O, and to O of the species; its sort is unchecked against measurements", "r²SCAN": 0.21, "HSE06": 0.24, "PBEsol": 0.2}], "agreement": {"margin": 0.1, "all methods": {"on_each_member's_sign": {"agree": 1, "disagree": 0, "too_close_to_tell": 3}, "on_each_pair's_order": {"agree": 2, "disagree": 0, "too_close_to_tell": 4}}, "HSE06 against r²SCAN": {"on_each_member's_sign": {"agree": 2, "disagree": 0, "too_close_to_tell": 2}, "on_each_pair's_order": {"agree": 2, "disagree": 0, "too_close_to_tell": 4}, "mean_difference": 0.0125, "mean_absolute_difference_as_percent_of_the_mean_size": null, "mean_absolute_difference_in_changes_between_members_as_percent_of_their_mean_size": 13.4}, "PBEsol against r²SCAN": {"on_each_member's_sign": {"agree": 1, "disagree": 0, "too_close_to_tell": 3}, "on_each_pair's_order": {"agree": 2, "disagree": 0, "too_close_to_tell": 4}, "mean_difference": 0.0025, "mean_absolute_difference_as_percent_of_the_mean_size": null, "mean_absolute_difference_in_changes_between_members_as_percent_of_their_mean_size": 16.4}}}]}